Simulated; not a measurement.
{"series": "the step the N vacancy + H₂ → 2 H on its cations, in a cell of charge +1, at the N vacancy of GaN in a stack of Al₂O₃ on GaN(0001), by its depth at interface 1, the Ga face, (0001), of GaN under Al₂O₃", "what_changes": "its depth, and with it the local bonds and strain, which differ from site to site", "about": "These values are gathered from the members' own records, and the series may have further members that aren't given here. A pair of members is compared in the methods that have both. The methods disagree on it if two put it in opposite orders, each by more than any stated margin, and it's otherwise too close to tell if one is within that margin. Signs are counted likewise. A percentage is null where the mean size is within the margin. Agreement between methods doesn't show that they're right.", "quantities": [{"quantity": "the barrier from the start, in eV", "methods_and_checks": ["Plane-wave PAW DFT, with waves that fade out about a cutoff of 510 eV and end at 561, the one k-point (¼, ¼, ¼) and 0.01 eV of Gaussian smearing. A learned potential proposed each route, and r²SCAN and HSE06 each relaxed its ends and its elastic band, unless a member's note says otherwise. The other hybrids are single points on HSE06's path, and the other functionals on r²SCAN's. Each member has its own lowest route, so the partner atoms can differ, as well as what the series changes. A route has a start and an end. Each is this route's own local minimum, with the reactants or the products side by side, and their lowest form can lie well under it. Against 10 measured activation energies of H₂'s reaction with dangling bonds and of the H's loss, with zero-point terms, HSE06 was 0.35 eV off on average (16% of their size). That missed our marks, but beat predicting no change between like cases. The others' mean misses were: HISS 0.36 eV (17%), r²SCAN 0.39 eV (18%). At the Si and Ge of a channel, its barriers counted from H₂ in the gas were on average 0.33 eV too low (21%), and its energies to free an H atom 0.48 eV too high (18%). Some of the measured barriers count from H₂ dissolved in the oxide, which could move that first error by 0.1 eV (6%) either way. Those are all in Si, SiGe, SiC or SiO₂, and no other material's, passivant's or step's energy was checked. On Al₂O₃ on GaN(0001): The disorder of so small a cell leaves a built-in field of about 0.9 V/nm in the film, in HSE06, which shifts its levels with depth. The Al₂O₃ has partly ordered, following the crystal, with its O in five planes, so it is no true glass, though its band edges are taken as the glass's."], "members": [{"member": "at a depth of 1.5 Å (N124, which was bonded to four Ga)", "HSE06": 0.86, "HISS": 0.91, "r²SCAN": 0.81}, {"member": "at a depth of 4.1 Å (N93, which was bonded to four Ga)", "note": "In HSE06 and r²SCAN the start's H₂ is stretched, so it is bound to the site and not free.", "HSE06": 0.1, "HISS": 0.11, "r²SCAN": 0.05}, {"member": "at a depth of 6.7 Å (N64, which was bonded to four Ga)", "HSE06": 0.15, "HISS": 0.17, "r²SCAN": 0.09}], "agreement": {"margin": 0.05, "all methods": {"on_each_member's_sign": {"agree": 2, "disagree": 0, "too_close_to_tell": 1}, "on_each_pair's_order": {"agree": 2, "disagree": 0, "too_close_to_tell": 1}}, "HISS against HSE06": {"on_each_member's_sign": {"agree": 3, "disagree": 0}, "on_each_pair's_order": {"agree": 2, "disagree": 0, "too_close_to_tell": 1}, "mean_difference": 0.0267, "mean_absolute_difference_as_percent_of_the_mean_size": 7.2, "mean_absolute_difference_in_changes_between_members_as_percent_of_their_mean_size": 5.3}, "r²SCAN against HSE06": {"on_each_member's_sign": {"agree": 2, "disagree": 0, "too_close_to_tell": 1}, "on_each_pair's_order": {"agree": 2, "disagree": 0, "too_close_to_tell": 1}, "mean_difference": -0.0533, "mean_absolute_difference_as_percent_of_the_mean_size": 14.4, "mean_absolute_difference_in_changes_between_members_as_percent_of_their_mean_size": 1.3}}}, {"quantity": "the reverse barrier, in eV", "methods_and_checks": ["Plane-wave PAW DFT, with waves that fade out about a cutoff of 510 eV and end at 561, the one k-point (¼, ¼, ¼) and 0.01 eV of Gaussian smearing. A learned potential proposed each route, and r²SCAN and HSE06 each relaxed its ends and its elastic band, unless a member's note says otherwise. The other hybrids are single points on HSE06's path, and the other functionals on r²SCAN's. Each member has its own lowest route, so the partner atoms can differ, as well as what the series changes. A route has a start and an end. Each is this route's own local minimum, with the reactants or the products side by side, and their lowest form can lie well under it. Against 10 measured activation energies of H₂'s reaction with dangling bonds and of the H's loss, with zero-point terms, HSE06 was 0.35 eV off on average (16% of their size). That missed our marks, but beat predicting no change between like cases. The others' mean misses were: HISS 0.36 eV (17%), r²SCAN 0.39 eV (18%). At the Si and Ge of a channel, its barriers counted from H₂ in the gas were on average 0.33 eV too low (21%), and its energies to free an H atom 0.48 eV too high (18%). Some of the measured barriers count from H₂ dissolved in the oxide, which could move that first error by 0.1 eV (6%) either way. Those are all in Si, SiGe, SiC or SiO₂, and no other material's, passivant's or step's energy was checked. On Al₂O₃ on GaN(0001): The disorder of so small a cell leaves a built-in field of about 0.9 V/nm in the film, in HSE06, which shifts its levels with depth. The Al₂O₃ has partly ordered, following the crystal, with its O in five planes, so it is no true glass, though its band edges are taken as the glass's."], "members": [{"member": "at a depth of 1.5 Å (N124, which was bonded to four Ga)", "HSE06": 1.81, "HISS": 2.01, "r²SCAN": 1.79}, {"member": "at a depth of 4.1 Å (N93, which was bonded to four Ga)", "note": "In HSE06 and r²SCAN the start's H₂ is stretched, so it is bound to the site and not free.", "HSE06": 1.94, "HISS": 2.19, "r²SCAN": 1.93}, {"member": "at a depth of 6.7 Å (N64, which was bonded to four Ga)", "HSE06": 2.04, "HISS": 2.3, "r²SCAN": 2.04}], "agreement": {"margin": 0.05, "all methods": {"on_each_member's_sign": {"agree": 3, "disagree": 0}, "on_each_pair's_order": {"agree": 3, "disagree": 0}}, "HISS against HSE06": {"on_each_member's_sign": {"agree": 3, "disagree": 0}, "on_each_pair's_order": {"agree": 3, "disagree": 0}, "mean_difference": 0.237, "mean_absolute_difference_as_percent_of_the_mean_size": 12.3, "mean_absolute_difference_in_changes_between_members_as_percent_of_their_mean_size": 26.1}, "r²SCAN against HSE06": {"on_each_member's_sign": {"agree": 3, "disagree": 0}, "on_each_pair's_order": {"agree": 3, "disagree": 0}, "mean_difference": -0.01, "mean_absolute_difference_as_percent_of_the_mean_size": 0.5, "mean_absolute_difference_in_changes_between_members_as_percent_of_their_mean_size": 8.7}}}, {"quantity": "the reaction energy, in eV", "methods_and_checks": ["Plane-wave PAW DFT, with waves that fade out about a cutoff of 510 eV and end at 561, the one k-point (¼, ¼, ¼) and 0.01 eV of Gaussian smearing. A learned potential proposed each route, and r²SCAN and HSE06 each relaxed its ends and its elastic band, unless a member's note says otherwise. The other hybrids are single points on HSE06's path, and the other functionals on r²SCAN's. Each member has its own lowest route, so the partner atoms can differ, as well as what the series changes. A route has a start and an end. Each is this route's own local minimum, with the reactants or the products side by side, and their lowest form can lie well under it. Against 10 measured activation energies of H₂'s reaction with dangling bonds and of the H's loss, with zero-point terms, HSE06 was 0.35 eV off on average (16% of their size). That missed our marks, but beat predicting no change between like cases. The others' mean misses were: HISS 0.36 eV (17%), r²SCAN 0.39 eV (18%). At the Si and Ge of a channel, its barriers counted from H₂ in the gas were on average 0.33 eV too low (21%), and its energies to free an H atom 0.48 eV too high (18%). Some of the measured barriers count from H₂ dissolved in the oxide, which could move that first error by 0.1 eV (6%) either way. Those are all in Si, SiGe, SiC or SiO₂, and no other material's, passivant's or step's energy was checked. On Al₂O₃ on GaN(0001): The disorder of so small a cell leaves a built-in field of about 0.9 V/nm in the film, in HSE06, which shifts its levels with depth. The Al₂O₃ has partly ordered, following the crystal, with its O in five planes, so it is no true glass, though its band edges are taken as the glass's."], "members": [{"member": "at a depth of 1.5 Å (N124, which was bonded to four Ga)", "HSE06": -0.95, "HISS": -1.1, "r²SCAN": -0.98}, {"member": "at a depth of 4.1 Å (N93, which was bonded to four Ga)", "note": "In HSE06 and r²SCAN the start's H₂ is stretched, so it is bound to the site and not free.", "HSE06": -1.84, "HISS": -2.07, "r²SCAN": -1.88}, {"member": "at a depth of 6.7 Å (N64, which was bonded to four Ga)", "HSE06": -1.89, "HISS": -2.13, "r²SCAN": -1.94}], "agreement": {"margin": 0.05, "all methods": {"on_each_member's_sign": {"agree": 3, "disagree": 0}, "on_each_pair's_order": {"agree": 2, "disagree": 0, "too_close_to_tell": 1}}, "HISS against HSE06": {"on_each_member's_sign": {"agree": 3, "disagree": 0}, "on_each_pair's_order": {"agree": 2, "disagree": 0, "too_close_to_tell": 1}, "mean_difference": -0.207, "mean_absolute_difference_as_percent_of_the_mean_size": 13.2, "mean_absolute_difference_in_changes_between_members_as_percent_of_their_mean_size": 9.6}, "r²SCAN against HSE06": {"on_each_member's_sign": {"agree": 3, "disagree": 0}, "on_each_pair's_order": {"agree": 2, "disagree": 0, "too_close_to_tell": 1}, "mean_difference": -0.04, "mean_absolute_difference_as_percent_of_the_mean_size": 2.6, "mean_absolute_difference_in_changes_between_members_as_percent_of_their_mean_size": 2.1}}}]}